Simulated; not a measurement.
{"formula": "CsRe3O6F10", "space_group": "P-1", "property": "effective masses", "method": {"name": "r²SCAN without spin–orbit coupling or phonons, as the bare bands' conductivity masses, averaged over each edge's carriers at 300 K", "program": "The DFT code and BoltzTraP2 26.3.1"}, "notes": ["A carrier's mass is the harmonic mean over directions.", "The distance to the next band is the least at one k-point, among the states within 0.1 eV of the edge.", "A density-of-states mass gives the effective density of states at 300 K, and can lie under the conductivity mass where a band isn't parabolic.", "Spin–orbit coupling on its heavy atoms can change the masses markedly.", "Values are capped at 50 mₑ. A heavier mass is only rough, and the interpolation's noise can make it far too light.", "Coordinates of k are in the reciprocal axes of the conventional cell.", "The remaining notes are on the crystal's structure and ground state.", "The gap of a halide in r²SCAN is typically 25 to 35% too narrow, by our tests.", "With spin–orbit coupling a gap in r²SCAN is usually too narrow, so it needn't be nearer the real one than the gap without."], "caution": "Some of these results are doubtful; see the notes after them.", "structure": {"cell": {"a": 7.232, "b": 9.898, "c": 10.39, "alpha": 114.92, "beta": 90.87, "gamma": 93.17}, "sites": [["Cs", "2i", 0.1884, 0.2106, 0.1201], ["Re", "2i", 0.2389, 0.4777, 0.6703], ["Re", "2i", 0.2605, 0.7216, 0.1175], ["Re", "2i", 0.2821, 0.8699, 0.6384], ["O", "2i", 0.2255, 0.4113, 0.4924], ["O", "2i", 0.2664, 0.8322, 0.2919], ["O", "2i", 0.2955, 0.3294, 0.6969], ["O", "2i", 0.3133, 0.5544, 0.1108], ["O", "2i", 0.355, 0.0186, 0.6111], ["O", "2i", 0.3843, 0.7276, 0.5108], ["F", "2i", -0.006, 0.3265, 0.9093], ["F", "2i", 0.013, 0.5348, 0.3023], ["F", "2i", 0.0517, 0.8301, 0.5449], ["F", "2i", 0.1358, 0.9668, 0.8023], ["F", "2i", 0.1693, 0.6865, 0.6914], ["F", "2i", 0.1957, 0.8701, 0.0525], ["F", "2i", 0.239, 0.6017, 0.8871], ["F", "2i", 0.4582, 0.8912, 0.7804], ["F", "2i", 0.4739, 0.5722, 0.6994], ["F", "2i", 0.5023, 0.2284, 0.9226]], "relaxed_in": "r²SCAN", "starting_structure": "a measured one from the Crystallography Open Database"}, "values": {"electron_mass_mₑ": 32, "electron_masses_by_direction_mₑ": {"along [10−1]": 12, "at 19° from [111]": "over 50", "at 20° from [1−10]": "over 50"}, "electron_density_of_states_mass_mₑ": 16, "effective_density_of_conduction_states_at_300_K_per_cm3": 1.7e+21, "conduction_bottom_at": "zone-boundary point k = (0.5, 0, 0)", "distance_to_the_next_conduction_band_eV": 0.03, "hole_mass_mₑ": "over 50", "hole_masses_by_direction_mₑ": {"at 9° from c": 33, "at 9° from the normal to the ac plane": "over 50", "normal to the bc plane": "over 50"}, "hole_density_of_states_mass_mₑ": 18, "effective_density_of_valence_states_at_300_K_per_cm3": 1.9e+21, "valence_top_at": "zone-boundary point k = (0, 0.5, −0.5)", "distance_to_the_next_valence_band_eV": 0.05}, "ground_state": {"method": "r²SCAN", "program": "dft", "energy_above_hull_meV_per_atom": 0, "magnetic_order": "none"}, "notes_on_the_results": {"notes": ["The conduction band comes within 0.02 eV of its bottom at the zone-boundary point k = (0, 0.5, −0.5) too.", "Electrons, whose edge lies at the zone-boundary point k = (0.5, 0, 0): 12.0 mₑ along [10−1], 130 at 19° from [111] and 530 at 20° from [1−10], with a harmonic mean of 32.4. Their band comes within 0.02 eV of that edge at the zone-boundary point k = (0, 0.5, −0.5), where the gap counts as direct. Their density-of-states mass, with all bands and valleys, is 16.3 mₑ. At the edge's own wavevector, the next band lies 0.16 eV higher. Among the states within 0.1 eV of the edge, that vertical distance falls to about 0.03 eV.", "Holes, whose edge lies at the zone-boundary point k = (0, 0.5, −0.5): 32.7 mₑ at 9° from c, 170 at 9° from the normal to the ac plane and 15000 normal to the bc plane, with a harmonic mean of 82. Their density-of-states mass, with all bands and valleys, is 18.0 mₑ. At the edge's own wavevector, the next band lies 0.08 eV lower. Among the states within 0.1 eV of the edge, that vertical distance falls to about 0.05 eV.", "The remaining notes are on the crystal's structure and ground state.", "The ground state's band edges weren't searched for again with spin–orbit coupling, so its gap with that may be too wide."], "on_the_method": {"known_error": "We have no test on bands as narrow as its electrons' and holes', whose masses depend strongly on the functional, and whose real carriers often hop as small polarons."}}, "run_times": {"this_property": ["r²SCAN single point with band energies, 5 runs (40 atoms, 24 k-points): from 11 s (bands at 1 k-point) to 85 s (bands at 320 k-points) on 16 vCPUs (AMD EPYC), summing to 4.4 min.", "BoltzTraP2, band interpolation and Boltzmann transport (40 atoms, 16 bands, 261 irreducible k-points): 6 s on 4 vCPUs (AMD EPYC).", "Together these used 70 vCPU-minutes."]}}